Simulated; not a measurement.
{"formula": "Rb3Ti3O(PO4)3(P2O7)", "space_group": "Pca2_1", "property": "a calculation that gave no result", "of": "the gap and the moments in HISS, a hybrid with two range separations", "method": {"name": "a middle-range hybrid, starting from the crystal as relaxed in r²SCAN", "program": "dft", "in_general": "HISS has exact exchange only at middle range (Lucero et al., 2012). Spin–orbit coupling and zero-point motion are left out. Allowing for those, in our tests it usually beat HSE06 in main-group semiconductors above 1.5 eV (tetrahedral ones mostly within 0.3), copper and silver halides, and wide-gap ionic crystals, though there it stays too narrow. Narrower gaps were too wide, and transition-metal oxides' by up to 3 eV. The DFT code gives the levels and the moments, and our own scripts find the band edges among them."}, "notes": ["Its times may leave out other runs that it had begun."], "structure": {"cell": {"a": 18.358, "b": 6.316, "c": 14.847}, "sites": [["Rb", "4a", 0.1486, 0.1321, 0], ["Rb", "4a", 0.1534, 0.1291, 0.5536], ["Rb", "4a", 0.176, 0.1513, 0.2785], ["Ti", "4a", 0.0444, 0.7439, 0.1528], ["Ti", "4a", 0.0514, 0.7441, 0.3897], ["Ti", "4a", 0.1476, 0.7524, 0.7811], ["P", "4a", 0.0025, 0.2457, 0.4204], ["P", "4a", 0.0101, 0.755, 0.6236], ["P", "4a", 0.1024, 0.2547, 0.7775], ["P", "4a", 0.2225, 0.641, 0.1284], ["P", "4a", 0.2269, 0.6437, 0.4373], ["O", "4a", 0.0164, 0.7587, 0.0198], ["O", "4a", 0.0285, 0.759, 0.5236], ["O", "4a", 0.0358, 0.4407, 0.1469], ["O", "4a", 0.0393, 0.0562, 0.1481], ["O", "4a", 0.0487, 0.4408, 0.3974], ["O", "4a", 0.0509, 0.0558, 0.3958], ["O", "4a", 0.0537, 0.2527, 0.8612], ["O", "4a", 0.0593, 0.2512, 0.6895], ["O", "4a", 0.067, 0.7594, 0.8627], ["O", "4a", 0.0705, 0.7481, 0.2696], ["O", "4a", 0.0818, 0.762, 0.6781], ["O", "4a", 0.1477, 0.7469, 0.117], ["O", "4a", 0.1509, 0.4527, 0.7795], ["O", "4a", 0.1546, 0.0645, 0.7805], ["O", "4a", 0.1556, 0.755, 0.4124], ["O", "4a", 0.2112, 0.7593, 0.8881], ["O", "4a", 0.2219, 0.4058, 0.1316], ["O", "4a", 0.2277, 0.4089, 0.4316], ["O", "4a", 0.2341, 0.7237, 0.5405], ["O", "4a", 0.2358, 0.7554, 0.7039]], "relaxed_in": "r²SCAN", "starting_structure": "a measured one from the Crystallography Open Database"}, "notes_on_the_results": {"notes": ["The run of HISS didn't finish."]}, "run_times": {"this_calculation": ["HISS single point with band energies, unfinished (124 atoms, 4 k-points, bands at 1 k-point): 10 h on 32 vCPUs (AMD EPYC)."]}}